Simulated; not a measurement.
{"formula": "Y4Al2O9", "space_group": "P2_1/c", "property": "vacancy", "of": {"defect": "Al vacancy", "site": ["Al", "4e", 0.217, 0.1798, 0.6277], "charge": 0}, "method": {"name": "r²SCAN supercell, relaxed in a fixed cell", "program": "dft", "known_error": "In 25 pure metals the vacancy's energy was 0.3 eV from the measured one on average and up to 1.1 eV off, and five vacancies other than O's in compounds with a gap were 0.2 to 1.1 eV too low; no alloy or metallic compound was checked, and of magnetic compounds only two oxides, whose O vacancies were 0.3 and 0.9 eV too high."}, "notes": ["It is in a supercell of 120 atoms that repeats every 11.2 Å.", "In the compound the chemical potential of Al is at most its element's, and wherever it is lower, the vacancy costs less by as much.", "Only the neutral defect was calculated, though in a crystal with a gap a charged one may cost less.", "An element's sites are numbered in the order in which the structure lists them.", "The remaining notes are on the crystal's structure and ground state.", "The gap in r²SCAN is typically 20 to 30% too narrow, by our tests."], "caution": "Some of these results are doubtful; see the notes after them.", "structure": {"cell": {"a": 7.373, "b": 10.47, "c": 11.136, "beta": 108.53}, "sites": [["Y", "4e", 0.0232, 0.0956, 0.3064], ["Y", "4e", 0.1624, 0.621, 0.5845], ["Y", "4e", 0.3394, 0.1272, 0.9382], ["Y", "4e", 0.476, 0.6098, 0.2146], ["Al", "4e", 0.217, 0.1798, 0.6277], ["Al", "4e", 0.3459, 0.6777, 0.886], ["O", "4e", 0.0738, 0.2349, 0.4807], ["O", "4e", 0.0777, 0.506, 0.3932], ["O", "4e", 0.2115, 0.0171, 0.653], ["O", "4e", 0.2107, 0.7366, 0.2526], ["O", "4e", 0.2309, 0.2387, 0.2687], ["O", "4e", 0.304, 0.5185, 0.8389], ["O", "4e", 0.3628, 0.731, 0.0378], ["O", "4e", 0.4334, 0.2391, 0.6163], ["O", "4e", 0.436, 0.5074, 0.608]], "relaxed_in": "r²SCAN", "starting_structure": "a measured one from the Crystallography Open Database"}, "values": {"formation_energy_with_its_atom_put_in_its_element_eV": 11.14, "the_same_with_no_atom_moved_eV": 13.12, "element_as": "fcc Al (space group Fm-3m)", "change_of_net_moment_muB": 1.0}, "ground_state": {"method": "r²SCAN", "program": "dft", "energy_above_hull_meV_per_atom": 20, "magnetic_order": "none"}, "notes_on_the_results": {"notes": ["Of the sites that DFT relaxed, the cheapest is Al1.", "Relaxing moves the nearest atoms: 4 O by between 0.06 Å inwards and 0.28 Å outwards. That counts only the distance from the site, and the whole move is up to 2.09 Å. The distances that shorten by 0.4 Å or more, to under 3.6 Å, are 1 O–Y from 4.38 to 2.46 Å, 1 O–O from 2.95 to 1.32 Å, 1 O–Y from 4.87 to 3.58 Å, 1 Al–O from 4.82 to 3.36 Å, 1 O–O from 3.41 to 2.72 Å, 1 O–O from 5.09 to 3.08 Å and 1 more, which may include new bonds.", "The crystal's gap in r²SCAN is 5.04 eV, and the vacancy leaves 5.0 electrons in it, about 0.5 eV above the valence band (from 0.3 to 0.7 eV in this cell), and 1.0 empty states in it, about 1.9 eV above the valence band. Further filled levels lie up to about 0.2 eV above the valence band.", "Many real oxides, nitrides and halides trap a hole on one or two anions beside a cation's vacancy, and a functional without exact exchange tends to spread it. So such a vacancy's empty levels may lie much deeper in the gap, and nothing here shows that it is a shallow acceptor.", "A learned potential (PET-OMat) gave DFT its first guesses. It also pushed the atoms around this vacancy to look for other minima, and the lowest that it reached in that way led DFT to the same energy as another starting structure. Eight further starting structures for DFT had a new bond between two of the vacancy's anions. One of those gave the lowest form. Also relaxed: Al2 from a starting structure with bonded anions, 0.27 eV higher (its largest move is O's 1.00 Å, its shortest new contact is O–O at 1.32 Å and its highest filled level lies about 0.6 eV above the valence band); Al2 from its first guess, 0.70 eV higher (its largest move is O's 0.93 Å, its shortest new contact is O–O at 1.42 Å and its highest filled level lies about 0.5 eV above the valence band); Al1 from a starting structure with bonded anions, 0.83 eV higher (its largest move is O's 1.27 Å, its shortest new contact is O–O at 1.32 Å and its highest filled level lies about 0.9 eV above the valence band); Al2 from a starting structure with bonded anions, 0.88 eV higher; Al1 from its first guess, 0.92 eV higher; Al2 from a starting structure with bonded anions, 0.98 eV higher; Al1 from a starting structure with bonded anions, 1.30 eV higher."]}, "run_times": {"this_property": ["The learned potential PET-OMat, relaxations of a supercell with a vacancy (119 atoms, 2 defect positions): 3.9 min on 16 vCPUs (AMD EPYC).", "r²SCAN relaxation in a fixed cell, 29 runs (5 k-points): from 65 s (120 atoms, 6 steps) to 5.2 min (119 atoms, spin-polarised, 12 steps) on 16 vCPUs, summing to 66 min.", "r²SCAN single point, 34 runs: from 14 s (60 atoms, 10 k-points) to 2.1 min (119 atoms, 12 k-points, spin-polarised) on 16 vCPUs (AMD EPYC), summing to 37 min.", "Together these used 29 vCPU-hours.", "Its runs, timed or not, include those on the perfect crystal, but not any shared ones behind its element's energy."]}}